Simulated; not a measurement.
{"material": "amorphous Ge₃₉Te₆₁", "family": "infrared chalcogenide glasses", "design": {"base": "Te", "second": "Ge", "second_percent": 39, "third": null, "third_percent": 0, "fourth": null, "fourth_percent": 0}, "nominal_atomic_percent": {"Ge": 39.0, "Te": 61.0}, "method": "One cell of this glass, which learned potentials quenched from the melt and DFT then relaxed. One cell's values scatter about the glass's. The melts were cooled under a load, which was chosen to bring six trial glasses near their measured densities. So fast a quench leaves more disorder than a real glass has, and the composition may really crystallise or unmix. VASP then calculated the cells in r²SCAN+rVV10 at one k-point, without spin. A cell counts as relaxed if no force is over 0.15 eV/Å. A learned potential proposes how the ions follow a strain or a field, and directions in which it slides are pinned. That can leave one cell's modulus a fifth too high. The moduli are Voigt's averages, an upper bound. Neighbours are counted within 0.4 Å of the sum of their covalent radii but not across four-membered rings, and their means are over the atoms. The mean bond length averages each kind of bond's median. The formation energy is from the elements' crystals and molecules, whose runs had their own cutoff and k-meshes, with no correction. The electrons' responses are plain r²SCAN's. The spectrum is of independent electrons on a finer mesh, with the empty bands raised by HSE06's shift. Tauc's line is fitted where α is 100,000 to 400,000 per cm. The index is at 1550 nm, from that spectrum alone. The index leaves out the defects' absorption, below the Tauc gap or under 0.25 eV in r²SCAN. A nearly gapless cell's index can be a fifth from the others'.", "check_against_measurements": {"summary": "Against measurements on chalcogenide films and glasses, this method's mean error, and its root-mean-square error in a change, were: density 3% low and 4% (32 cases, and 1 with no value); Young's modulus 14% low and 20% (32 cases); index 7% high and 11% (18 cases); dielectric constant κ 4% high and 24% (8 cases, and 2 with no value); Tauc gap 22% low and 29% (27 cases). Over amorphous materials of all sorts, they were 1% high and 2% for 50 bond lengths, and 1% high and 13% for 53 coordination numbers. Between like materials the Tauc gap did no better than predicting no change. There were too few cases to judge dielectric constant κ. No formation energy or thermal conductivity was compared.", "properties": {"density": {"bar": "met", "least_change_taken_as_resolved": "10%"}, "Young's modulus": {"bar": "missed, with an error in a change of 20%, against a bar of 13% and 44% for predicting no change", "least_change_taken_as_resolved": "22%"}, "refractive index": {"bar": "missed, with an error in a change of 11%, against a bar of 3.5% and 22% for predicting no change", "least_change_taken_as_resolved": "13%"}, "mean bond length": {"bar": "missed, with an error in a change of 2.7% among films, against a bar of 2% and 22% for predicting no change", "least_change_taken_as_resolved": "4%"}, "mean coordination number": {"bar": "missed, with an error in a change of 13% (15% among films), against a bar of 10% and 69% for predicting no change", "least_change_taken_as_resolved": "17%"}}, "failed": {"Tauc gap, between like materials": "an error in a change of 29%, against a bar of 9% and 24% for predicting no change"}}, "atoms_in_the_cell": {"Ge": 39, "Te": 61}, "density_g_per_cm3": 5.558, "youngs_modulus_gpa": 24.188, "mean_coordination": 2.8, "mean_bond_length_angstrom": 2.743, "formation_energy_ev_per_atom": 0.064, "bulk_modulus_gpa": 19.877, "shear_modulus_gpa": 9.323, "failures": [], "structure_from_the_learned_potential": {"cubic_cell_side_angstrom": 14.537, "positions_angstrom": {"Ge": [[3.334, 0.05, 3.429], [10.894, 14.445, 2.881], [7.963, 5.375, 11.169], [9.284, 13.442, 13.817], [9.026, 13.321, 7.133], [7.211, 12.961, 2.431], [7.542, 12.388, 10.437], [4.092, 7.886, 2.214], [12.493, 4.041, 1.303], [7.97, 5.874, 7.335], [2.048, 7.419, 13.103], [13.526, 0.407, 13.557], [2.356, 4.839, 1.193], [1.499, 5.469, 7.976], [10.939, 13.505, 10.66], [3.606, 10.595, 10.304], [13.171, 14.358, 10.026], [12.021, 0.36, 6.337], [9.714, 2.94, 5.061], [4.866, 3.348, 8.37], [2.05, 10.699, 4.024], [10.107, 3.906, 13.875], [5.627, 12.817, 13.748], [10.072, 6.412, 3.027], [7.71, 9.542, 1.543], [1.064, 1.735, 0.026], [9.204, 7.278, 5.224], [12.06, 7.724, 7.749], [5.376, 11.363, 7.346], [1.187, 9.946, 7.436], [0.065, 8.509, 10.492], [4.939, 4.954, 6.54], [4.905, 1.853, 14.532], [13.338, 4.982, 5.107], [12.002, 5.972, 11.834], [13.324, 8.974, 4.298], [6.736, 5.321, 0.398], [1.94, 2.409, 6.227], [1.61, 1.827, 9.692]], "Te": [[14.431, 3.292, 7.605], [7.351, 3.409, 9.086], [13.643, 5.128, 13.636], [14.18, 14.192, 7.659], [14.437, 12.448, 11.3], [4.62, 5.078, 2.461], [7.469, 0.375, 0.743], [9.351, 7.514, 9.491], [14.484, 11.344, 5.393], [7.743, 11.285, 12.979], [9.89, 11.581, 9.19], [5.333, 11.317, 1.587], [3.956, 12.37, 4.696], [10.122, 1.192, 7.881], [13.225, 10.915, 1.733], [13.306, 10.032, 8.817], [2.608, 4.836, 5.367], [12.672, 6.461, 2.818], [11.305, 1.547, 0.121], [6.094, 10.019, 9.699], [2.597, 8.193, 9.87], [3.314, 11.481, 12.739], [0.561, 3.257, 2.253], [3.182, 8.508, 4.769], [6.856, 14.119, 4.786], [3.08, 4.184, 10.062], [9.392, 11.589, 2.141], [14.465, 9.161, 12.946], [4.375, 8.833, 13.439], [7.017, 4.578, 5.064], [2.922, 14.431, 0.798], [2.341, 12.162, 8.667], [1.44, 10.772, 1.457], [2.742, 3.569, 13.487], [7.509, 3.286, 13.312], [1.555, 7.294, 1.307], [6.311, 13.737, 8.366], [5.531, 7.145, 7.698], [2.526, 0.107, 11.734], [11.946, 12.317, 12.788], [10.947, 9.29, 5.595], [5.321, 1.727, 3.785], [12.219, 1.97, 4.249], [8.92, 0.37, 11.458], [3.786, 1.083, 7.58], [5.168, 0.898, 11.983], [10.138, 7.943, 0.874], [13.606, 2.071, 11.243], [7.678, 10.943, 5.841], [1.057, 0.631, 4.54], [13.731, 6.107, 9.854], [10.867, 8.341, 11.673], [8.087, 7.225, 13.567], [13.358, 13.676, 2.002], [7.082, 8.753, 4.144], [11.12, 12.79, 5.197], [14.351, 7.27, 6.237], [10.414, 4.037, 11.104], [5.141, 6.012, 12.859], [10.961, 4.953, 6.441], [9.292, 4.031, 2.431]]}}, "structure_relaxed_by_dft": {"cubic_cell_side_angstrom": 14.693, "positions_angstrom": {"Ge": [[3.399, 0.08, 3.458], [10.909, 14.479, 3.0], [8.025, 5.242, 11.361], [9.583, 13.415, 14.103], [8.96, 13.596, 7.38], [7.262, 13.187, 2.45], [7.645, 12.625, 10.77], [4.149, 8.111, 2.18], [12.83, 4.159, 1.194], [7.86, 5.865, 7.635], [2.043, 7.426, 13.207], [13.702, 0.366, 13.739], [2.384, 4.939, 1.265], [1.389, 5.454, 8.016], [11.135, 13.51, 10.867], [3.667, 10.68, 10.449], [13.308, 14.398, 10.068], [12.06, 0.33, 6.4], [9.789, 2.986, 5.009], [4.796, 3.354, 8.498], [2.036, 10.888, 4.039], [10.368, 4.076, 13.977], [6.031, 12.832, 13.759], [10.164, 6.503, 3.087], [7.694, 9.712, 1.629], [1.042, 1.777, 0.114], [9.267, 7.314, 5.355], [12.275, 7.75, 7.749], [5.491, 11.701, 7.54], [1.147, 9.994, 7.526], [0.067, 8.61, 10.601], [4.936, 4.994, 6.677], [4.952, 1.857, 0.104], [13.471, 5.018, 5.059], [12.158, 6.113, 12.02], [13.371, 9.01, 4.33], [6.638, 5.511, 0.185], [1.907, 2.377, 6.334], [1.579, 1.655, 9.79]], "Te": [[14.451, 3.328, 7.554], [7.321, 3.453, 9.246], [13.998, 5.048, 13.649], [14.285, 14.347, 7.662], [0.07, 12.509, 11.211], [4.748, 5.289, 2.42], [7.54, 0.356, 0.669], [9.571, 7.578, 9.44], [14.594, 11.351, 5.459], [8.223, 11.216, 13.165], [9.901, 11.791, 9.32], [5.367, 11.635, 1.488], [3.98, 12.532, 4.721], [10.243, 1.229, 8.019], [13.252, 10.971, 1.779], [13.407, 10.078, 8.866], [2.629, 4.828, 5.448], [12.783, 6.633, 2.713], [11.614, 1.75, 0.201], [6.195, 10.229, 9.816], [2.62, 8.25, 10.039], [3.493, 11.494, 12.942], [0.521, 3.331, 2.343], [3.183, 8.693, 4.764], [6.862, 14.241, 4.857], [2.889, 4.122, 10.115], [9.44, 11.749, 2.101], [14.629, 9.179, 13.091], [4.464, 8.779, 13.464], [7.034, 4.742, 5.202], [2.993, 14.632, 0.807], [2.293, 12.251, 8.832], [1.331, 10.947, 1.482], [2.683, 3.629, 13.704], [7.763, 3.433, 13.512], [1.575, 7.419, 1.292], [6.458, 14.093, 8.533], [5.469, 7.177, 7.911], [2.707, 0.128, 11.814], [12.285, 12.299, 12.893], [11.071, 9.32, 5.696], [5.381, 1.748, 3.79], [12.279, 1.902, 4.274], [9.234, 0.318, 11.762], [3.876, 1.069, 7.591], [5.286, 1.079, 12.204], [10.09, 8.188, 0.989], [13.802, 1.951, 11.359], [7.753, 11.299, 5.878], [1.073, 0.641, 4.541], [13.874, 6.204, 9.983], [10.689, 8.422, 11.802], [8.353, 7.284, 13.647], [13.397, 13.734, 2.079], [7.15, 8.98, 4.273], [11.125, 12.921, 5.281], [14.551, 7.296, 6.153], [10.635, 4.113, 11.179], [5.092, 5.897, 12.788], [11.061, 5.032, 6.342], [9.383, 4.115, 2.438]]}}, "run_times": ["melt and quench on a learned NEP in LAMMPS, and an anneal on PET-MAD-S 1.6, 6 runs (100 atoms): 692 to 911 s each on 4 vCPUs (Intel Xeon).", "r²SCAN+rVV10 relaxation in VASP, 6 runs (100 atoms): 716 to 2,021 s each on 16 vCPUs (AMD EPYC, Intel Xeon).", "r²SCAN response to a field in VASP, 3 runs (100 atoms): 1,626 to 4,010 s each on 16 vCPUs (AMD EPYC, Intel Xeon).", "r²SCAN+rVV10 force constants in VASP, 3 runs (100 atoms): 577 to 1,192 s each on 16 vCPUs (AMD EPYC, Intel Xeon).", "r²SCAN+rVV10 elastic constants in VASP, 6 runs (100 atoms): 863 to 1,800 s each on 16 vCPUs (AMD EPYC, Intel Xeon).", "HSE06 levels in VASP, 4 runs (100 atoms): 159 to 262 s each on 16 vCPUs (AMD EPYC).", "r²SCAN optical spectrum in VASP, 4 runs (100 atoms): 444 to 688 s each on 16 vCPUs (AMD EPYC, Intel Xeon).", "r²SCAN response to a field in VASP, with no result: 112 s on 16 vCPUs (AMD EPYC)."]}